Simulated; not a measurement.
{"formula": "Ba2SiS4", "space_group": "Pnma", "property": "effective masses", "method": {"name": "r²SCAN+rVV10 without spin–orbit coupling or phonons, as the bare bands' conductivity masses, averaged over each edge's carriers at 300 K", "program": "The DFT code and BoltzTraP2 26.3.1", "known_error": "In our tests against HSE06 with spin–orbit coupling, r²SCAN's mean masses were 8% off for the electrons of 12 semiconductors and 13% off for the holes of nine, which were mostly too light."}, "notes": ["A carrier's mass is the harmonic mean over directions.", "The distance to the next band is the least at one k-point, among the states within 0.1 eV of the edge.", "Coordinates of k are in the reciprocal axes of the conventional cell.", "The remaining notes are on the crystal's structure and ground state.", "The gap in r²SCAN+rVV10 is typically 20 to 30% too narrow, by our tests."], "structure": {"cell": {"a": 8.924, "b": 6.758, "c": 12.035}, "sites": [["Ba", "4c", 0.0204, 0.25, 0.1709], ["Ba", "4c", 0.367, 0.25, 0.911], ["Si", "4c", 0.2677, 0.25, 0.5759], ["S", "4c", 0.003, 0.25, 0.9024], ["S", "4c", 0.1911, 0.25, 0.409], ["S", "8d", 0.1747, 0.5058, 0.6475]], "relaxed_in": "r²SCAN+rVV10", "starting_structure": "a calculated one from the Materials Project"}, "values": {"electron_mass_mₑ": 0.76, "electron_masses_by_direction_mₑ": {"along b": 0.4, "along c": 0.89, "along a": 3.1}, "electron_density_of_states_mass_mₑ": 1.6, "effective_density_of_conduction_states_at_300_K_per_cm3": 5e+19, "conduction_bottom_at": "near k = (0.12, 0, 0)", "distance_to_the_next_conduction_band_eV": 0.0, "hole_mass_mₑ": 1.4, "hole_masses_by_direction_mₑ": {"along c": 1.2, "along b": 1.3, "along a": 1.8}, "hole_density_of_states_mass_mₑ": 4.2, "effective_density_of_valence_states_at_300_K_per_cm3": 2.1e+20, "valence_top_at": "near k = (0.12, 0, 0)", "distance_to_the_next_valence_band_eV": 0.0}, "ground_state": {"method": "r²SCAN+rVV10", "program": "dft", "energy_above_hull_meV_per_atom": 0, "magnetic_order": "none"}, "run_times": {"this_property": ["r²SCAN+rVV10 single point with band energies, 6 runs (28 atoms, 18 k-points): from 14 s (bands at 20 k-points) to 69 s (bands at 320 k-points) on 16 vCPUs (AMD EPYC), summing to 4.0 min.", "r²SCAN+rVV10 single point with band energies (28 atoms, 18 k-points, bands at 2 k-points): 15 s on 4 vCPUs (AMD EPYC).", "BoltzTraP2, band interpolation and Boltzmann transport (28 atoms, 16 bands, 551 irreducible k-points): 10 s on 4 vCPUs (AMD EPYC).", "Together these used 66 vCPU-minutes."]}}